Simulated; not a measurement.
{"material": "amorphous B₅₆H₄₄ at 1.771 g/cm³", "nominal_atomic_percent": {"B": 56.0, "H": 44.0}, "how_its_cells_were_made": "Learned potentials (NEPs) cooled 6 melts of about 145 atoms (starting temperature 2000 to 2200 K) at 4.5 to 4.8 K/ps, at the stated density. Of several coolings of each, the amorphous one of lowest energy was annealed by the learned potential PET-MAD. The amorphous ones were 6 from NEP89. VASP, in r²SCAN+rVV10 without spin, then relaxed each glass's atoms at 0 K. Springs hindered gas molecules from forming while it was hot. The density is an input. So fast a quench leaves far more dangling bonds than a real film has, and the composition may really crystallise or unmix.", "remarks": ["Some of these results are doubtful; see the notes after them."], "cells": 3, "density": {"method": "It's an input.", "g_per_cm3": 1.77}, "pressure": {"method": "The static pressure at that density, in r²SCAN+rVV10 by our DFT code.", "known_error": "It was within 1.5 GPa of VASP's in 19 films. It depends on the quench, and isn't a prediction of a deposited film's stress.", "caution": "Some of these results are doubtful; see the notes after them.", "gpa": 14.6, "notes_on_the_results": {"caution": ["At this density the quenched network is strongly compressed, so the values below aren't those of a film that is free of stress."]}}, "thermal_conductivity": {"method": "Calculated by the harmonic theory of Allen and Feldman, in r²SCAN+rVV10 without spin, by our plane-wave PAW DFT code. That relaxed each cell's atoms again at its volume, to 0.003 eV/Å, and found its force constants by perturbation theory, at 500 eV and the k-point (¼, ¼, ¼). They were interpolated to 4×4×4 wavevectors. The long-ranged forces of the Born charges are left out in every cell, where the filled and empty levels at that k-point, which may be a defect's, lie within 0.5 eV, and the levels there are smeared by 0.05 eV. A mode's diffusivity sums its couplings to the others by the heat flux, and we gave that sum's delta function a Gaussian's standard deviation of 1.9 to 2 meV, which is four spacings of the lower half of the modes. The modes have Bose–Einstein statistics, and the structure is frozen at every temperature. Anharmonicity, the long free paths of sound waves, any electrons' heat and a film's interfaces are left out.", "known_error": "It failed its check, and can read far too low. For 17 films of silicon nitride, silicon and carbon at room temperature, it gave a median 0.7 of the measured value, and 0.4 to 1.0 for eight in ten. It told them apart no better than one constant does. Hydrogenated silicon came out at a third of the measured value, and a bulk diamond-like carbon at under a tenth. Three carbon films read 0.8 to 1.5 at room temperature, and 0.4 to 0.9 at 100 K.", "numerical_tests": "In tests on ten networks' cells, more k-points moved the value at 300 K by 1% or less, and the Born charges' forces by up to 3%. Twice the atoms raised silicon's by 11%. VASP's force constants, with our own sum, agreed within about 1% in one cell.", "cautions": ["Some of these results are doubtful; see the notes after them."], "at_300_k_w_per_m_k": 0.746, "its_standard_error_over_the_cells": 0.008, "by_cell_at_300_k_w_per_m_k": {"1": 0.759, "2": 0.745, "3": 0.732}, "thermal_diffusivity_at_300_k_mm2_per_s": 0.313, "by_temperature_w_per_m_k": {"100 K": 0.299, "150 K": 0.418, "200 K": 0.532, "250 K": 0.644, "300 K": 0.746, "400 K": 0.906, "500 K": 1.01, "600 K": 1.09}, "notes_on_the_results": {"cautions": ["In cell 3, halving or doubling the Gaussian changes the value at 300 K by 12%.", "In every cell, halving or doubling the Gaussian changes the value at 100 K by 22 to 29%."]}}, "minimum_thermal_conductivity": {"method": "Cahill and Pohl's formula, for comparison, with the speeds of sound from Voigt's averages of VASP's r²SCAN+rVV10 elastic constants. For those a learned potential proposed how the ions follow a strain.", "known_error": "For 17 films, the value at 300 K was a median 0.75 of the measured one, and 0.55 to 1.5 for eight in ten. It told them apart no better than one constant does.", "longitudinal_and_transverse_speeds_km_per_s": [10.2, 5.61], "at_300_k_w_per_m_k": 2.0, "at_high_temperature_w_per_m_k": 3.6}, "thermodynamics": {"method": "Our harmonic sums over the same r²SCAN+rVV10 modes of our DFT code, at constant volume.", "known_error": "They weren't checked against measurements. They leave out anharmonicity, expansion, the glass transition and the configurational entropy.", "heat_capacity_j_per_g_k": {"100 K": 0.198, "150 K": 0.415, "200 K": 0.707, "250 K": 1.03, "300 K": 1.34, "400 K": 1.87, "500 K": 2.25, "600 K": 2.52}, "vibrational_entropy_at_300_k_j_per_k_and_mole_of_atoms": 5.08, "zero_point_energy_mev_per_atom": 192.0}, "vibrations": {"method": "Our sums over the same harmonic r²SCAN+rVV10 modes and Allen–Feldman diffusivities of our DFT code, with the cells pooled. A participation ratio is 1 where all atoms share a mode's energy equally.", "known_error": "They weren't checked against measurements. In four cells of various glasses, VASP's wavenumbers agreed within about 5 cm⁻¹ (root mean square). So small a cell describes the lowest band poorly, and overstates a localised mode's participation ratio.", "columns": ["per cent of the modes", "their mean diffusivity in mm²/s", "per cent of the conductivity at 300 K", "their mean participation ratio at Γ"], "by_wavenumber_per_cm": {"0 to 200": [3.8, 1.222, 40.7, 0.36], "200 to 400": [6.6, 0.345, 18.2, 0.28], "400 to 600": [12.8, 0.174, 12.7, 0.29], "600 to 800": [20.3, 0.187, 14.8, 0.37], "800 to 1000": [27.9, 0.183, 11.9, 0.37], "1000 to 1200": [12.7, 0.088, 1.8, 0.19], "1200 to 1400": [0.3, 0.0, 0.0, 0.01], "1400 to 1600": [0.4, 0.0, 0.0, 0.01], "1600 to 1800": [0.3, 0.0, 0.0, 0.01], "1800 to 2000": [0.3, 0.001, 0.0, 0.01], "2000 to 2200": [0.7, 0.0, 0.0, 0.01], "2200 to 2400": [0.4, 0.033, 0.0, 0.01], "2400 to 2600": [0.8, 0.03, 0.0, 0.01], "2600 to 2800": [8.4, 0.005, 0.0, 0.02], "2800 to 3000": [4.2, 0.004, 0.0, 0.01]}}, "notes_on_the_results": {"remarks": ["At this density 3 of the 6 melts ended with a large hole, or with no network that runs through the cell in all three directions, and are left out."]}, "run_times": ["r²SCAN+rVV10 relaxation, perturbation theory and Allen–Feldman sums in our DFT code, 3 runs (144 to 146 atoms): 396 to 537 s each on 16 vCPUs (AMD EPYC)."]}